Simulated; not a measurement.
{"formula": "BeTe", "space_group": "F-43m", "property": "the electronic permittivity and Born charges in a chosen functional, on the same structure", "method": {"name": "the electrons' response, starting from the crystal as relaxed in r²SCAN", "program": "our DFT code", "settings": {"functional": "r2scan"}, "run_in": "r²SCAN", "as_run": ["Our DFT code calculated the response to a field by perturbation theory in r²SCAN, on the structure from r²SCAN."], "by_quantity": ["birefringence: r²SCAN, on the structure from r²SCAN, of the electrons alone, at long wavelengths; in size", "electronic permittivity: r²SCAN, on the structure from r²SCAN", "refractive index: r²SCAN, on the structure from r²SCAN, of the electrons alone, at long wavelengths"], "in_general": "Perturbation theory in the chosen functional, with no U, gives the electrons' response to a uniform field, with local fields and exchange and correlation. The structure and magnetic order stay the ground state's, so a difference between functionals is the electrons' alone. Against about 20 crystals' measurements, the mean permittivity in PBEsol was typically 10% high, in r²SCAN 4% high and in HSE06 2% off, more at narrow gaps. Our DFT code, or in a repeat VASP, gives the permittivity and the Born charges, and our own scripts impose the crystal's symmetry and the charges' sum rule, and take square roots for the indices."}, "notes": ["Our DFT code calculated the response to a field by perturbation theory in r²SCAN, on the structure from r²SCAN."], "structure": {"cell": {"a": 5.658}, "sites": [["Be", "4a", 0, 0, 0], ["Te", "4c", 0.25, 0.25, 0.25]], "relaxed_in": "r²SCAN", "starting_structure": "a calculated one from the Materials Project"}, "values": {"electronic_permittivity_in_r²SCAN": 6.88, "refractive_index_in_r²SCAN": 2.623, "birefringence_in_r²SCAN": 0}, "notes_on_the_results": {"notes": ["Electronic permittivity ε∞, with the ions held: 6.88. Well below the gap and above the vibrations, the mean gives a refractive index of 2.623.", "Born charges in e, as means over directions: Be +1.44, Te −1.44."]}, "run_times": {"this_calculation": ["Our DFT code, r²SCAN single point (2 atoms, 6×6×6 k-mesh): 1 s on 4 vCPUs (AMD EPYC).", "Our DFT code, r²SCAN DFPT permittivity and Born charges with their ground state (2 atoms, 6×6×6 k-mesh, 6×6×6 k-mesh for the field's response in a reduced basis): 14 s on 4 vCPUs (Intel Xeon 6975P-C).", "Together these used 60 vCPU-seconds."]}}